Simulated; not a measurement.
{"formula": "MgCdZn2Se4", "space_group": "I-42m", "property": "effective masses", "method": {"name": "r²SCAN+rVV10 without spin–orbit coupling or phonons, as the bare bands' conductivity masses, averaged over each edge's carriers at 300 K", "program": "The DFT code and BoltzTraP2 26.3.1", "known_error": "In our tests against HSE06 with spin–orbit coupling, r²SCAN's mean masses were 8% off for the electrons of 12 semiconductors and 13% off for the holes of nine, which were mostly too light."}, "notes": ["A carrier's mass is the harmonic mean over directions.", "The distance to the next band is the least at one k-point, among the states within 0.1 eV of the edge.", "Spin–orbit coupling splits a degenerate valence top, and can make the holes' density-of-states mass lighter.", "The remaining notes are on the crystal's structure and ground state.", "The gap in r²SCAN+rVV10 is typically 20 to 30% too narrow, by our tests."], "structure": {"cell": {"a": 5.796, "c": 11.768}, "sites": [["Mg", "2a", 0, 0, 0], ["Cd", "2b", 0, 0, 0.5], ["Zn", "4d", 0, 0.5, 0.25], ["Se", "8i", 0.2438, 0.2438, 0.1343]], "relaxed_in": "r²SCAN+rVV10", "starting_structure": "a calculated one from the Alexandria database"}, "values": {"electron_mass_mₑ": 0.15, "electron_masses_by_direction_mₑ": {"in the ab plane": 0.15, "along c": 0.16}, "electron_density_of_states_mass_mₑ": 0.15, "effective_density_of_conduction_states_at_300_K_per_cm3": 1.4e+18, "conduction_bottom_at": "Γ", "distance_to_the_next_conduction_band_eV": 1.45, "hole_mass_mₑ": 0.81, "hole_masses_by_direction_mₑ": {"in the ab plane": 0.78, "along c": 0.87}, "hole_density_of_states_mass_mₑ": 1.9, "effective_density_of_valence_states_at_300_K_per_cm3": 6.5e+19, "valence_top_at": "Γ", "distance_to_the_next_valence_band_eV": 0.0}, "ground_state": {"method": "r²SCAN+rVV10", "program": "dft", "energy_above_hull_meV_per_atom": 22, "magnetic_order": "none"}, "notes_on_the_results": {"notes": ["Two bands meet at the valence top."]}, "run_times": {"this_property": ["r²SCAN+rVV10 single point with band energies (8 atoms, 75 k-points, bands at 30 k-points): 17 s on 4 vCPUs (AMD EPYC).", "r²SCAN+rVV10 single point with band energies, 5 runs (8 atoms, 75 k-points): from 10 s (bands at 135 k-points) to 48 s (bands at 320 k-points) on 16 vCPUs, summing to 2.0 min.", "BoltzTraP2, band interpolation and Boltzmann transport (8 atoms, 4 bands, 652 irreducible k-points): 14 s on 4 vCPUs (Intel Xeon).", "Together these used 35 vCPU-minutes."]}}